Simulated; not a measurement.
{"material": "amorphous Si₄₀Al₃₈B₂₂ oxynitride with 17% N", "family": "silicate glasses and oxynitrides", "design": {"base": "Si", "second": "B", "second_percent": 22, "third": "Al", "third_percent": 38, "fourth": null, "fourth_percent": 0, "nitrogen": 17}, "nominal_atomic_percent": {"Al": 14.8, "B": 8.57, "N": 10.38, "O": 50.66, "Si": 15.58}, "method": "The learned potential PET-MAD-S 1.6 cooled 6 melts of about 99 atoms (starting temperature 4000 to 4400 K) at 110 to 120 K/ps, with its pressure corrected to DFT's, to 45% of their starting temperature, and then to 300 K in a few ps. r²SCAN+rVV10 then relaxed each glass's atoms and volume at 0 K. Springs kept the hot anions from pairing. So fast a quench leaves more disorder than a real glass has, and the composition may really crystallise or unmix. VASP then calculated the cells in r²SCAN+rVV10 at one k-point, without spin. A cell counts as relaxed if no force is over 0.15 eV/Å. A learned potential proposes how the ions follow a strain or a field, and directions in which it slides are pinned. That can leave one cell's modulus a fifth too high. The moduli are Voigt's averages, an upper bound. Neighbours are counted within 1.32 times the cation's usual distance to its three nearest anions, and their means are over the cations. The mean bond length averages each kind of bond's median. The formation energy is from the elements' crystals and molecules, whose runs had their own cutoff and k-meshes, with no correction. The electrons' responses are plain r²SCAN's. The spectrum is of independent electrons on a finer mesh, with the empty bands raised by HSE06's shift. Tauc's line is fitted where α is 30,000 to 200,000 per cm, and no gap is given where it ends well below the cells' lowest transitions. The index is at 633 nm, from ε∞ in a finite field, with that spectrum's dispersion.", "check_against_measurements": {"summary": "Against measurements on dense films and bulk glasses of oxides and oxynitrides, this method's mean error, and its root-mean-square error in a change, were: density 1% low and 5% (45 cases); Young's modulus 18% low and 21% (29 cases); index 1% high and 3% (34 cases); dielectric constant κ 3% low and 37% (76 cases); Tauc gap 13% low and 23% (31 cases, and 1 with no value). Over amorphous materials of all sorts, they were 1% high and 2% for 50 bond lengths, and 1% high and 13% for 53 coordination numbers. No formation energy or thermal conductivity was compared.", "properties": {"density": {"bar": "met", "least_change_taken_as_resolved": "12%"}, "Young's modulus": {"bar": "missed, with an error in a change of 21% (23% among films), against a bar of 11% and 64% for predicting no change", "least_change_taken_as_resolved": "26%"}, "refractive index": {"bar": "missed, with an error in a change of 4.1% among films, against a bar of 3.5% and 19% for predicting no change", "least_change_taken_as_resolved": "7%"}, "dielectric constant κ": {"bar": "missed, with an error in a change of 37% (45% among films), against a bar of 15% and 90% for predicting no change", "least_change_taken_as_resolved": "57%"}, "Tauc gap": {"bar": "missed, with an error in a change of 23%, against a bar of 9% and 39% for predicting no change", "least_change_taken_as_resolved": "26%"}, "mean bond length": {"bar": "missed, with an error in a change of 2.7% among films, against a bar of 2% and 22% for predicting no change", "least_change_taken_as_resolved": "4%"}, "mean coordination number": {"bar": "missed, with an error in a change of 13% (15% among films), against a bar of 10% and 69% for predicting no change", "least_change_taken_as_resolved": "17%"}}}, "caution": "Some of these results are doubtful; see the notes after them.", "density_g_per_cm3": {"mean": 2.553, "standard_error": 0.038, "cells": 6}, "youngs_modulus_gpa": {"mean": 94.317, "standard_error": 6.796, "cells": 6}, "refractive_index": {"mean": 1.624, "standard_error": 0.01, "cells": 4}, "static_dielectric_constant": {"mean": 5.831, "standard_error": 0.239, "cells": 4}, "tauc_gap_ev": {"mean": 5.834, "standard_error": 0.097, "cells": 4}, "mean_coordination": {"mean": 3.896, "standard_error": 0.048, "cells": 6}, "mean_bond_length_angstrom": {"mean": 1.681, "standard_error": 0.007, "cells": 6}, "formation_energy_ev_per_atom": {"mean": -2.572, "standard_error": 0.009, "cells": 6}, "reuss_lower_bound_on_youngs_modulus_gpa": 78.96, "neighbours": {"Al": {"N": {"number": 0.773, "median_distance_angstrom": 1.875}, "O": {"number": 3.58, "median_distance_angstrom": 1.814}}, "B": {"N": {"number": 0.941, "median_distance_angstrom": 1.447}, "O": {"number": 1.98, "median_distance_angstrom": 1.371}}, "N": {"Al": {"number": 1.115, "median_distance_angstrom": 1.875}, "B": {"number": 0.787, "median_distance_angstrom": 1.447}, "Si": {"number": 1.279, "median_distance_angstrom": 1.719}}, "O": {"Al": {"number": 1.047, "median_distance_angstrom": 1.814}, "B": {"number": 0.336, "median_distance_angstrom": 1.371}, "Si": {"number": 0.963, "median_distance_angstrom": 1.628}}, "Si": {"N": {"number": 0.848, "median_distance_angstrom": 1.719}, "O": {"number": 3.152, "median_distance_angstrom": 1.628}}}, "spectrum": {"note": "Near and below the gap it includes the defect states that so fast a quench leaves.", "photon_energy_ev": [4.8, 5.3, 5.8, 6.3, 6.8, 7.3, 7.8, 8.3, 8.8], "epsilon_2": [0.003, 0.009, 0.029, 0.081, 0.193, 0.398, 0.654, 0.891, 1.367]}, "notes_on_the_results": {"known_limit": "Over the 6 cells of amorphous Si₄₀Al₃₈B₂₂ oxynitride with 17% N, 5 of the 51 B atoms have only two neighbours. The learned potential's fast quench often leaves such atoms, so boron's coordination here, and the properties that depend on it, needn't be a real glass's.", "remarks": ["HSE06's highest filled and lowest empty levels at Γ, which may be a defect's, lie 4.83, 4.76, 5.21, 5.31 eV apart in the cells. It puts the six levels on each side of the gap 1.03 eV further apart, on average, than r²SCAN does.", "Tauc's line is fitted to the cells' mean r²SCAN spectrum of independent electrons, raised by that much, where α is 30,000 to 200,000 cm⁻¹. α first reaches 10,000 cm⁻¹ at 6.15 eV and 100,000 cm⁻¹ at 7.50 eV.", "The cells' own indices are 1.624, 1.597, 1.638, 1.637, and those cells' mean density is 2.570 g/cm³."]}, "run_times": ["melt and quench on the learned potential PET-MAD-S 1.6 (with VASP's single points, to correct its pressure), 6 runs (95 to 100 atoms): 3,461 to 10,637 s each on 4 vCPUs (AMD EPYC, Intel Xeon).", "r²SCAN+rVV10 relaxation in VASP, 6 runs (95 to 100 atoms): 188 to 538 s each on 16 vCPUs (AMD EPYC, Intel Xeon).", "r²SCAN response to a field in VASP, 4 runs (98 to 100 atoms): 598 to 1,858 s each on 16 vCPUs (AMD EPYC, Intel Xeon).", "r²SCAN+rVV10 force constants in VASP, 4 runs (98 to 100 atoms): 339 to 688 s each on 16 vCPUs (AMD EPYC, Intel Xeon).", "r²SCAN+rVV10 elastic constants in VASP, 6 runs (95 to 100 atoms): 584 to 1,063 s each on 16 vCPUs (AMD EPYC, Intel Xeon).", "HSE06 levels in VASP, 4 runs (98 to 100 atoms): 77 to 143 s each on 16 vCPUs (AMD EPYC, Intel Xeon).", "r²SCAN optical spectrum in VASP, 4 runs (98 to 100 atoms): 323 to 842 s each on 16 vCPUs (AMD EPYC, Intel Xeon).", "r²SCAN response to a field in VASP (again, by damped steps, as the Born charges had missed their sum rule), 2 runs (100 atoms): 1,037 to 1,159 s each on 16 vCPUs (AMD EPYC, Intel Xeon)."]}